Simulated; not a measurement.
{"formula": "ZnMnTi2O6", "space_group": "R3", "property": "surface energy and band edges", "of": {"face": "(0 0 0 1)", "terminations": ["Zn, with 3 O at 0.85 Å beneath it as cut", "Mn, with 3 O at 0.87 Å beneath it as cut"]}, "method": {"name": "r²SCAN+U (U = 1.7 eV on Mn and 1.4 eV on Ti) on a slab", "program": "dft"}, "notes": ["The cut breaks 13.2 Mn–O (2.26 Å) and 13.2 Zn–O (2.26 Å) bonds per nm², for the two new faces together.", "The slab's two sides differ, so its energy and stress are their means, and any pair of numbers is in the order of the terminations.", "With a U, the d or f electrons at a face may have several states, and no other was sought.", "The slab is bare and stoichiometric. A learned potential (PET-OMat) chose its cut.", "The remaining notes are on the crystal's structure and ground state.", "In our tests on oxides of divalent Mn or Ni, the gap in r²SCAN with a U was mostly too narrow, by up to 1.8 eV.", "r²SCAN+U can choose the wrong magnetic order, or give one to a crystal that really has none."], "caution": "Some of these results are doubtful; see the notes after them.", "values": {"mean_surface_energy_J_per_m2": null, "ionisation_energy_eV": null, "electron_affinity_eV": null}, "structure": {"cell": {"a": 5.115, "c": 14.069}, "sites": [["Zn", "3a", 0, 0, 0], ["Mn", "3a", 0, 0, 0.2786], ["Ti", "3a", 0, 0, 0.4914], ["Ti", "3a", 0, 0, 0.7855], ["O", "9b", 0.0153, 0.6481, 0.0602], ["O", "9b", 0.0479, 0.3501, 0.5499]], "relaxed_in": "r²SCAN+U (U = 1.7 eV on Mn and 1.4 eV on Ti)", "starting_structure": "a calculated one from the Materials Project", "slab": {"atoms": 100, "thickness_A": 23.4, "surface_cell": {"a": 5.12, "b": 8.86, "gamma": 90.0}}}, "ground_state": {"method": "r²SCAN+U", "program": "dft", "energy_above_hull_meV_per_atom": 9, "magnetic_order": "antiferromagnetic"}, "notes_on_the_results": {"notes": ["As cut, the slab has an electric field inside, from a polar cut or from charge that passes between its sides, and it wasn't relaxed. Another termination of this face needn't have one. Such a field tilts a slab's levels, and makes its energy depend on its thickness. So its figures are unreliable, and none is given as a value."], "on_the_method": {"known_error": "None applies, since it gives no value."}}, "run_times": {"this_property": ["The learned potential PET-OMat, first guess at the structure, which DFT may not use (20 atoms): 17 s on 4 vCPUs (AMD EPYC).", "The learned potential PET-OMat, screening and relaxations of candidate slabs, 9 runs: from 10 s (at most 96 atoms) to 9.2 min (at most 200 atoms, 6 faces) on 16 vCPUs, summing to 26 min.", "r²SCAN+U single point, 15 runs (spin-polarised): from 13 s (20 atoms, 72 k-points) to 11 min (100 atoms, 77 k-points, cell with vacuum) on 16 vCPUs, summing to 37 min.", "r²SCAN+U single point with band energies (20 atoms, 32 k-points, bands at 1 k-point, spin-polarised): 30 s on 4 vCPUs (Intel Xeon).", "HSE06 single point with band energies (20 atoms, 32 k-points, bands at 4 k-points, spin-polarised): 73 s on 16 vCPUs (AMD EPYC).", "Together these used 17 vCPU-hours.", "These runs were for 7 cuts of its faces together."]}}